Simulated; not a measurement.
{"formula": "MgCd3O4", "space_group": "Pmmm", "property": "spin–orbit splittings at the band edges", "method": {"name": "r²SCAN with spin–orbit coupling", "program": "dft", "known_error": "In our tests on 11 semiconductors with no atom heavier than tellurium, r²SCAN's split-off energies were typically 5% under the measured ones (in Carrier and Wei, arXiv:cond-mat/0403409), while its gaps are usually too narrow, and its spin splittings have had only one test against measurement (Sakano et al., arXiv:1205.3005)."}, "notes": ["The bands, and so the gap, were made self-consistent with spin–orbit coupling, with no atom moved.", "The crystal has an inversion, which with time reversal keeps every level twofold, so no band's spins are split.", "Coordinates of k are in the reciprocal axes of the conventional cell.", "The remaining notes are on the crystal's structure and ground state.", "The gap of an oxide of Zn, Cd, In or tetravalent Sn in r²SCAN is often half the real one."], "values": {"r²SCAN_gap_without_the_coupling_eV": 0.48, "r²SCAN_gap_with_the_coupling_eV": 0.47, "valence_top_at": "zone-boundary point k = (0, 0.5, 0)", "conduction_bottom_at": "Γ", "valence_spin_splitting_meV": 0, "valence_spin_splitting_coefficient_α_eV_Å": 0, "conduction_spin_splitting_meV": 0, "conduction_spin_splitting_coefficient_α_eV_Å": 0}, "structure": {"cell": {"a": 3.233, "b": 4.614, "c": 6.56}, "sites": [["Mg", "1a", 0, 0, 0], ["Cd", "1c", 0, 0, 0.5], ["Cd", "2t", 0.5, 0.5, 0.2448], ["O", "1e", 0, 0.5, 0], ["O", "1g", 0, 0.5, 0.5], ["O", "2s", 0.5, 0, 0.2247]], "relaxed_in": "r²SCAN", "starting_structure": "a calculated one from the Open Quantum Materials Database"}, "ground_state": {"method": "r²SCAN", "program": "dft", "energy_above_hull_meV_per_atom": 66, "magnetic_order": "none"}, "notes_on_the_results": {"notes": ["Without the coupling, neither edge is a threefold level that lies clear of the other bands, so no split-off energy is given."]}, "run_times": {"this_property": ["r²SCAN+SOC single point with band energies (8 atoms, 140 k-points, with a search for the band edges over many further k-points): 9 s on 16 vCPUs (AMD EPYC)."]}}